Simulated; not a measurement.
{"formula": "Ca5AlTi3NbSi5O25", "space_group": "P-1", "property": "effective masses", "method": {"name": "r²SCAN without spin–orbit coupling or phonons, as the bare bands' conductivity masses, averaged over each edge's carriers at 300 K", "program": "The DFT code and BoltzTraP2 26.3.1", "known_error": "We have no test on bands as narrow as its holes', whose masses depend strongly on the functional, and whose real carriers often hop as small polarons, while in our tests the electrons' masses of 12 semiconductors were 8% off HSE06's."}, "notes": ["A carrier's mass is the harmonic mean over directions.", "The distance to the next band is the least at one k-point, among the states within 0.1 eV of the edge.", "Values are capped at 50 mₑ. A heavier mass is only rough, and the interpolation's noise can make it far too light.", "The calculated cell is nearly 5 copies of a smaller one. That folds the bands, so the next band can be the same one, brought from another wavevector.", "The remaining notes are on the crystal's structure and ground state.", "In a wide-gap oxide of Ti, V, Nb, Ta, Mo or W, the gap in r²SCAN is typically 0 to 15% below the measured edge of absorption, by our tests."], "structure": {"cell": {"a": 5.425, "b": 7.036, "c": 24.909, "alpha": 84.68, "beta": 86.02, "gamma": 76.28}, "sites": [["Ca", "2i", 0.0628, 0.3836, 0.1342], ["Ca", "2i", 0.1384, 0.0099, 0.2671], ["Ca", "2i", 0.2551, 0.8077, 0.5321], ["Ca", "2i", 0.3426, 0.3905, 0.6662], ["Ca", "2i", 0.4629, 0.1888, 0.9346], ["Al", "2i", 0.1978, 0.9003, 0.3993], ["Ti", "1a", 0, 0, 0], ["Ti", "1c", 0, 0.5, 0], ["Ti", "2i", 0.3984, 0.8029, 0.7994], ["Ti", "2i", 0.4007, 0.3007, 0.8009], ["Nb", "2i", 0.2026, 0.3979, 0.4003], ["Si", "2i", 0.0455, 0.8864, 0.136], ["Si", "2i", 0.1529, 0.5145, 0.2627], ["Si", "2i", 0.2525, 0.277, 0.5381], ["Si", "2i", 0.35, 0.9217, 0.6634], ["Si", "2i", 0.4461, 0.6879, 0.9359], ["O", "2i", 0.0329, 0.1542, 0.5385], ["O", "2i", 0.0415, 0.9399, 0.8226], ["O", "2i", 0.0783, 0.0658, 0.6488], ["O", "2i", 0.098, 0.2366, 0.9859], ["O", "2i", 0.0953, 0.4173, 0.3233], ["O", "2i", 0.1004, 0.9853, 0.0758], ["O", "2i", 0.1014, 0.1583, 0.413], ["O", "2i", 0.118, 0.3357, 0.7511], ["O", "2i", 0.1615, 0.4608, 0.577], ["O", "2i", 0.167, 0.2448, 0.8634], ["O", "2i", 0.2344, 0.5558, 0.937], ["O", "2i", 0.2411, 0.3379, 0.2225], ["O", "2i", 0.2816, 0.4602, 0.0497], ["O", "2i", 0.295, 0.6411, 0.3869], ["O", "2i", 0.3007, 0.8217, 0.7241], ["O", "2i", 0.3007, 0.565, 0.8135], ["O", "2i", 0.3042, 0.377, 0.477], ["O", "2i", 0.3173, 0.7365, 0.15], ["O", "2i", 0.3583, 0.8623, 0.9772], ["O", "2i", 0.3665, 0.6437, 0.263], ["O", "2i", 0.43, 0.9547, 0.3382], ["O", "2i", 0.4392, 0.7401, 0.6232], ["O", "2i", 0.4751, 0.8657, 0.4479], ["O", "2i", 0.5013, 0.0377, 0.7864], ["O", "2i", 0.4992, 0.7857, 0.8755]], "relaxed_in": "r²SCAN", "starting_structure": "a calculated one from the Materials Project"}, "values": {"electron_mass_mₑ": 2.3, "electron_masses_by_direction_mₑ": {"along b": 0.84, "at 3° from the normal to the bc plane": 8.8, "normal to the ab plane": "over 50"}, "electron_density_of_states_mass_mₑ": 3.0, "effective_density_of_conduction_states_at_300_K_per_cm3": 1.3e+20, "distance_to_the_next_conduction_band_eV": 0.02, "hole_mass_mₑ": 7.1, "hole_masses_by_direction_mₑ": {"at 14° from b": 3.2, "at 21° from the normal to the bc plane": 12, "at 12° from the normal to the ab plane": 44}, "hole_density_of_states_mass_mₑ": 7.4, "effective_density_of_valence_states_at_300_K_per_cm3": 5e+20, "distance_to_the_next_valence_band_eV": 0.01}, "ground_state": {"method": "r²SCAN", "program": "dft", "energy_above_hull_meV_per_atom": 3, "magnetic_order": "none"}, "notes_on_the_results": {"notes": ["Electrons: 0.84 mₑ along b, 8.80 at 3° from the normal to the bc plane and over 1100 normal to the ab plane, with a harmonic mean of 2.29. Their density-of-states mass, with all bands and valleys, is 3.02 mₑ. At the edge's own wavevector, the next band lies 0.04 eV higher. Among the states within 0.1 eV of the edge, that vertical distance falls to about 0.02 eV."]}, "run_times": {"this_property": ["r²SCAN single point with band energies, 8 runs (80 atoms, 18 k-points): from 15 s (bands at 1 k-point) to 4.5 min (bands at 260 k-points) on 16 vCPUs, summing to 20 min.", "BoltzTraP2, band interpolation and Boltzmann transport (80 atoms, 30 bands, 544 irreducible k-points): 7 s on 4 vCPUs (Intel Xeon).", "Together these used 5.3 vCPU-hours."]}}